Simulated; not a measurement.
{"formula": "Li2HfF6", "space_group": "P-31m", "property": "effective masses", "method": {"name": "r²SCAN without spin–orbit coupling or phonons, as the bare bands' conductivity masses, averaged over each edge's carriers at 300 K", "program": "The DFT code and BoltzTraP2 26.3.1"}, "notes": ["A carrier's mass is the harmonic mean over directions.", "The distance to the next band is the least at one k-point, among the states within 0.1 eV of the edge.", "The remaining notes are on the crystal's structure and ground state.", "The gap of a halide in r²SCAN is typically 25 to 35% too narrow, by our tests."], "caution": "Some of these results are doubtful; see the notes after them.", "structure": {"cell": {"a": 4.942, "c": 4.62}, "sites": [["Li", "2c", "1/3", "2/3", 0], ["Hf", "1b", 0, 0, 0.5], ["F", "6k", 0.3293, 0, 0.2442]], "relaxed_in": "r²SCAN", "starting_structure": "a measured one from the Crystallography Open Database"}, "values": {"electron_mass_mₑ": 6.6, "electron_masses_by_direction_mₑ": {"in the ab plane": 6.3, "along c": 7.1}, "electron_density_of_states_mass_mₑ": 11, "effective_density_of_conduction_states_at_300_K_per_cm3": 9.5e+20, "conduction_bottom_at": "M", "distance_to_the_next_conduction_band_eV": 0.03, "hole_mass_mₑ": 6.4, "hole_masses_by_direction_mₑ": {"in the ab plane": 12, "along c": 3.2}, "hole_density_of_states_mass_mₑ": 10, "effective_density_of_valence_states_at_300_K_per_cm3": 8.2e+20, "valence_top_at": "Γ", "distance_to_the_next_valence_band_eV": 0.0}, "ground_state": {"method": "r²SCAN", "program": "dft", "energy_above_hull_meV_per_atom": 0, "magnetic_order": "none"}, "notes_on_the_results": {"notes": ["The remaining notes are on the crystal's structure and ground state.", "Learned potentials relaxed some other structures of this formula and put them higher, and DFT didn't calculate them, so one may still be lower."], "on_the_method": {"known_error": "We have no test on bands as narrow as its electrons' and holes', whose masses depend strongly on the functional, and whose real carriers often hop as small polarons."}}, "run_times": {"this_property": ["r²SCAN single point with band energies, 2 runs (9 atoms, 5×5×5 k-mesh): 8 s (bands at 88 k-points) and 8 s (bands at 85 k-points) on 4 vCPUs (AMD EPYC).", "r²SCAN single point with band energies, 3 runs (9 atoms, 5×5×5 k-mesh): from 6 s (bands at 281 k-points) to 8 s (bands at 320 k-points) on 16 vCPUs (AMD EPYC), summing to 20 s.", "BoltzTraP2, band interpolation and Boltzmann transport (9 atoms, 9 bands, 414 irreducible k-points): 15 s on 4 vCPUs (AMD EPYC).", "Together these used 7.4 vCPU-minutes."]}}